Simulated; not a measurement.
{"fragment": "H", "formula": "H", "covered_by": "acac*, 4 in the cell, or 2.4 a nm²", "abbreviations": {"acac": "acetylacetonate, C5H7O2"}, "face": "Mo(321)", "about": "Part of a network of reactions for the thermal atomic layer deposition of Mo on itself. The slab was cut from the crystal at rev-vdW-DF2's lattice (a = 3.149 Å), and is 8.2 Å thick, with its lowest 45% of atoms held. It has narrow (110) terraces, between close-packed steps. In rev-vdW-DF2's tests of this slab with Cl, CO and an adatom, a finer k-mesh than the energies' moved an energy of adsorption by up to 0.02 eV (0.9%), a wider cell (where the site was the same) by 0.010 eV (0.5%), and more held layers by 0.007 eV (0.4%), where the percentages are of those energies' mean size.", "method": "Plane-wave PAW DFT in our DFT code. rev-vdW-DF2 made the structures and vibrations, from starts that learned potentials proposed, and r²SCAN+rVV10, optB88-vdW and RPBE are single points on those structures. optB88-vdW is close kin to rev-vdW-DF2, so their agreement shows little. RPBE has no dispersion, so it binds large fragments too weakly, to the slab and to each other. A star marks what is adsorbed. Energies are electronic, with no zero-point energy unless they say so. PET-MAD ran with D3 dispersion. The slab is Mo99, with its lowest 45 atoms held, in a cell of 1.67 nm² by 27.5 Å, with a dipole correction. Its k-mesh is 2×2 shifted for structures and 2×2 shifted for energies, which are extrapolated from a Gaussian smearing of 0.2 eV. Each energy had a search for lower electronic states. rev-vdW-DF2's also tested for a magnet, and the other methods have spin only where it found one. In a bond or a structure the slab's atoms are marked (s) and the layer's (l), and z is from the slab's highest atom under the layer alone. Atoms count as bonded within 1.22 times the sum of their covalent radii plus 0.1 Å, and hollows of different stacking aren't told apart. Wavenumbers are with the slab held still, so by the reduced mass the stretch of a bond to one of its atoms is too low, by up to about half where that atom is much the lighter. The layer is held still too, so the stretch of a heavy atom's bond to one of its light atoms can be several times too low. The layer's copies are spectators, and whatever the equation names is added to them. Every structure has that same count, which stay whole on the slab but are arranged anew, and its energy is taken against the layer alone, as its own search arranged it, which needn't be the lowest way. What is added can squeeze the spectators into the rest of a small cell, which can cost more than on a wide face at this coverage. Only a metal atom that is added, bare or in a complex, may bond to spectators, and not if one of its ligands is their like. Any other bond to one counts as another species, and so as another step. Whether such a layer would form, or last at a process's temperature, isn't tested here.", "the_layer_alone_in_rev-vdW-DF2": {"copies_by_their_bonds": {"C to 1 Mo; C to 2 Mo (×2); O to 2 Mo (×2)": 2, "O to 2 Mo (×2)": 2}}, "known_errors": ["Against 9 binding energies of H, O and small molecules on Ru, Rh and Ir, derived from measurements, the mean absolute error was 0.33 eV (29% of the mean size) in rev-vdW-DF2, 0.49 (43%) in r²SCAN+rVV10, 0.33 (29%) in optB88-vdW and 0.29 (25%) in RPBE. In rev-vdW-DF2, all of them were too strong. RPBE's error is mostly that of NH₃ and two alkanes, which it binds too weakly or not at all. In rev-vdW-DF2, 7 differences between them of over 0.2 eV (0.61 on average) were 25% off, and 100% had the right sign. So rev-vdW-DF2 missed our pass mark (0.2 eV and 25%, with differences under 50% off and 85% right in sign). Trends between faces are barely tested. No measured case had a halogen, a precursor or a large ligand, or was on Mo or a compound.", "That check is of clean faces. Among spectators only two values were checked, water's binding among O on Ru and CO's barrier to burning among O on Rh (with 0.44 of a layer, against the measured 0.5), and the mean absolute error was 0.18 eV (20% of the mean size) in rev-vdW-DF2, 0.33 (37%) in r²SCAN+rVV10, 0.18 (21%) in optB88-vdW and 0.27 (30%) in RPBE. These are too few for a pass.", "A lower arrangement may exist. A fragment that is no step's reactant has seldom had such a start.", "Of 161 random states and tops on covered faces, a search twice as long from another seed found one lower by over 0.1 eV for 29 (18%), by 1.12 eV at most, and only a higher one for 25. It found one for 1 of the 2 that had none.", "In 14 random cases with no spin in the narrower cells, VASP's r²SCAN+rVV10 gave the saddles' heights over their two ends within 0.008 eV of this program's on average (1.0% of their mean size), and 0.04 eV at worst."], "search": "The learned potential PET-MAD relaxed 65 starts, and then 32 changes to the lowest. Some were set aside, as a spectator broke up (3 starts); it bonded to a spectator (2 starts). Another learned potential relaxed the lowest again. DFT relaxed 4 of the proposed structures.", "reaction": "0.5 H2(g) → H*", "its_energy_eV": {"covered": {"rev-vdW-DF2": -0.76, "r²SCAN+rVV10": -0.9, "optB88-vdW": -0.74, "RPBE": -0.62, "range": "0.28 eV, 37% of their mean size (0.16 eV without RPBE)", "signs": "agree"}, "clean": {"rev-vdW-DF2": -0.77, "r²SCAN+rVV10": -0.9, "optB88-vdW": -0.75, "RPBE": -0.69}}, "rise_from_the_clean_face_eV": {"rev-vdW-DF2": 0.01, "r²SCAN+rVV10": -0.01, "optB88-vdW": 0.02, "RPBE": 0.07, "range": "0.08 eV, of values near zero (0.03 eV without RPBE)", "signs": "too near zero to tell"}, "in_rev-vdW-DF2": {"bonded": "H to 2 Mo", "bonded_on_the_clean_face": "H to 2 Mo", "bonds_to_the_slab_Å": {"H1–Mo(s)": [1.86, 1.88]}, "bader_charge_e": -0.44, "work_function_eV": {"the_layer_alone": 3.15, "with_it": 3.18}, "wavenumbers_cm-1": "363 1295 1382", "to_the_nearest_spectators_Å": ["H1–H(l) 2.34", "H1–H(l) 2.45", "H1–H(l) 3.49"], "structure_Å": "H1 0.00 0.00 1.26; Mo(s) -1.09 -0.78 -0.04; Mo(s) 1.25 0.51 -0.04; H(l) 1.49 -1.26 2.56; H(l) -0.70 -0.58 3.54; H(l) -1.23 3.10 2.28"}, "notes": ["Some of the clean face's values are from a cell of another width."], "run_times": ["a search for a fragment's layers with the learned potential PET-MAD (225 atoms): 10,186 s on 16 vCPUs (AMD EPYC).", "anneals by molecular dynamics, and relaxations with a learned potential, and not DFT (155 atoms): 89 s on one shared H100.", "relaxations with a learned potential, and not DFT, 2 runs (155 to 156 atoms): 3 s each on one shared H100.", "rev-vdW-DF2 relaxation of a slab in our DFT code, 8 runs (155 to 156 atoms): 290 to 1,550 s each on 16 vCPUs (AMD EPYC, Intel Xeon).", "rev-vdW-DF2 single point on a slab in our DFT code, with a search for lower electronic states, 5 runs (155 to 156 atoms): 64 to 1,265 s each on 16 vCPUs (AMD EPYC, Intel Xeon).", "a search for a fragment's poses with the learned potential PET-MAD (100 atoms): 100 s on 16 vCPUs (Intel Xeon).", "a search for a fragment's poses among spectators with the learned potential PET-MAD (156 atoms): 602 s on 16 vCPUs (AMD EPYC).", "r²SCAN+rVV10 single point on a slab in our DFT code, with a search for lower electronic states, 2 runs (155 to 156 atoms): 354 to 507 s each on 16 vCPUs (AMD EPYC, Intel Xeon).", "optB88-vdW single point on a slab in our DFT code, with a search for lower electronic states, 2 runs (155 to 156 atoms): 108 to 203 s each on 16 vCPUs (AMD EPYC, Intel Xeon).", "RPBE single point on a slab in our DFT code, with a search for lower electronic states, 2 runs (155 to 156 atoms): 99 to 130 s each on 16 vCPUs (Intel Xeon).", "rev-vdW-DF2 force constants of an adsorbate by finite differences in our DFT code (156 atoms): 415 s on 16 vCPUs (Intel Xeon)."]}